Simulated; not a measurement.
{"formula": "SrCu2Au3", "space_group": "P6/mmm", "property": "relaxed structure and formation energy", "method": {"name": "r²SCAN", "program": "our DFT code", "known_error": "On alloys and other crystals with few anions or none in our tests, it missed measured formation enthalpies by 0.05 eV per atom and volumes by 1.5% on average. Its competing phases and elements may have used any of our builds. Put on one zero, their energies agreed within 0.13 meV per atom in nine of ten, but about one magnetic run in fifty ended in another state."}, "notes": ["A learned potential took the relaxation's first steps, and DFT finished it. No distortion of lower symmetry was looked for, except any that an order of spins or orbitals brings, so the crystal may be unstable against one.", "The values with spin–orbit coupling rest on a further run, with no atom moved. All the others leave it out. In our tests on six compounds, our DFT code and VASP differed by 0.01 eV per atom on average in the coupling's effect on the formation energy.", "The hull is built from a list of measured and predicted phases of these elements, in the same method. Most of those were relaxed by a learned potential and then loosely by DFT, which in a few left the potential's cell as it was.", "In our tests the cohesive energies of 22 transition metals missed by 0.4 eV per atom on average, and a compound carries its elements' errors in proportion.", "The states at the Fermi level are averaged over about 0.1 eV.", "The formation energy is relative to fcc Sr (ferromagnetic in r²SCAN, unlike the real metal; the moments lower that metal by about 8 meV per Sr atom), fcc Cu and fcc Au.", "Our list of phases has no other structure of this formula, so none was compared."], "structure": {"cell": {"a": 5.672, "c": 4.115}, "sites": [["Sr", "1a", 0, 0, 0], ["Cu", "2c", "1/3", "2/3", 0], ["Au", "3g", 0.5, 0, 0.5]], "relaxed_in": "r²SCAN", "before_relaxation": {"source": "a calculated one from the Open Quantum Materials Database", "space_group": "P6/mmm", "cell": {"a": 5.677, "c": 4.219}, "sites": [["Sr", "1a", 0, 0, 0], ["Cu", "2c", "1/3", "2/3", 0], ["Au", "3g", 0.5, 0, 0.5]]}}, "values": {"formation_energy_eV_per_atom": -0.379, "energy_above_hull_meV_per_atom": 46, "cohesive_energy_eV_per_atom": 3.69, "band_gap_eV": 0.0, "states_at_fermi_level_per_eV_per_atom": 0.45, "unenhanced_sommerfeld_coefficient_mJ_per_K2_per_mol_of_atoms": 1.07, "density_g_per_cm3": 11.67, "volume_Å3_per_atom": 19.11, "magnetic_order": "none", "formation_energy_with_spin_orbit_eV_per_atom": -0.398, "band_gap_with_spin_orbit_eV": 0.0, "states_at_fermi_level_with_spin_orbit_per_eV_per_atom": 0.44, "dimensions_of_bonding": 3, "is_polar": false, "nearest_neighbours_Å": {"Cu–Au": 2.63, "Sr–Cu": 3.27}, "neighbours": {"Sr": "6 Cu at 3.27 Å, 12 Au at 3.50 Å and 2 Sr at 4.11 Å", "Cu": "6 Au at 2.63 Å, 3 Cu at 3.27 Å and 3 Sr at 3.27 Å", "Au": "4 Cu at 2.63 Å, 4 Au at 2.84 Å and 4 Sr at 3.50 Å [icosahedron]"}, "lowest_mixture_of_other_formulas": [{"formula": "SrAu5", "space_group": "P6/mmm", "share_of_atoms": 0.333, "formation_energy_eV_per_atom": -0.482, "structure_is_from": "the Materials Project"}, {"formula": "SrAu2", "space_group": "Imma", "share_of_atoms": 0.333, "formation_energy_eV_per_atom": -0.793, "structure_is_from": "the Materials Project"}, {"formula": "Cu", "share_of_atoms": 0.333}], "energy_above_that_mixture_meV_per_atom": 46}, "notes_on_the_results": {"notes": ["No lower state came from starting with parallel spins."]}, "run_times": {"relaxation_and_ground_state": ["The learned potential PET-MAD, first guess at the structure, which DFT may not use (6 atoms): 12 s on 4 vCPUs (AMD EPYC).", "Our DFT code, r²SCAN single point, 5 runs (6 atoms): from 8 s (324 k-points, light settings) to 15 s (972 k-points) on 4 vCPUs, summing to 54 s.", "Our DFT code, r²SCAN relaxation (6 atoms, 441 k-points, 5 steps): 15 s on 4 vCPUs (Intel Xeon).", "Our DFT code, r²SCAN single point with band energies (6 atoms, 490 k-points, bands at 171 k-points): 17 s on 4 vCPUs (AMD EPYC).", "Our DFT code, r²SCAN single point with density of states (6 atoms, 175 k-points, 1,400-point k-mesh for the density of states): 11 s on 4 vCPUs (Intel Xeon).", "Our DFT code, r²SCAN+SOC single point with density of states (6 atoms, 175 k-points, 1,400-point k-mesh for the density of states): 11 s on 16 vCPUs (AMD EPYC).", "Together these used 10 vCPU-minutes."]}}